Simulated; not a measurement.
{"formula": "PtSnTe4", "space_group": "P2/m", "property": "orbital make-up of the electronic states", "method": {"name": "r²SCAN+rVV10, with Löwdin's projections of the states", "program": "our DFT code", "known_error": "In our tests on 61 crystals, our DFT code and VASP agreed within 0.05 eV on a centre and 1 point on a share nine times in ten, but another choice of orbitals often changes a share by 10 to 60% of itself, and typically moves a centre by 0.1 eV, or by 0.3 for an early metal's d and 0.7 for a metal's p."}, "notes": ["Our DFT code projects the states on free atoms' orbitals, made orthogonal by Löwdin's method, and our own script averages over energy, so counts and shares are approximate.", "A shell's centre is the mean energy of the middle 80% of its filled states, over all its element's atoms, and its marks are the means around their 10% and 90% points. Its count includes its share of the bonds, so a formally empty shell has one too.", "Energies are from the Fermi level, and states are counted down to −12 eV, or −17 for Sn 5s, Sn 5p, Te 5s and Te 5p. A shell may have gaps between its marks, so its centre is a mean and needn't be a level. Weight in a distant band can pull a mark far out, and the centre too.", "Densities of states are of both spins, and are converged to about 5%, except beside narrow peaks and in dips. Those at the Fermi level are averaged over about 0.1 eV, so beside a steep edge they take in its tail.", "The rest of the states lies in shells that aren't named, such as most elements' outer s, or in no orbital, as between the atoms. Most metals' empty p shells aren't projected on, so their neighbours' counts and shares take in part of that weight.", "These states are calculated without spin–orbit coupling, which would split Pt 5d, Sn 5p and Te 5p."], "values": {"filled_shells": {"Pt 5d": {"electrons_per_atom": 8.8, "centre_eV": -4.21, "lower_mark_eV": -5.7, "upper_mark_eV": -2.4}, "Sn 5s": {"electrons_per_atom": 1.5, "centre_eV": -7.79, "lower_mark_eV": -12.5, "upper_mark_eV": -3.6}, "Sn 5p": {"electrons_per_atom": 2.3, "centre_eV": null, "lower_mark_eV": null, "upper_mark_eV": -1.6}, "Te 5s": {"electrons_per_atom": 1.9, "centre_eV": -11.55, "lower_mark_eV": -12.9, "upper_mark_eV": -6.6}, "Te 5p": {"electrons_per_atom": 4.2, "centre_eV": -3.21, "lower_mark_eV": -6.2, "upper_mark_eV": -0.9}}, "states_at_the_fermi_level_per_eV_per_atom": 0.23, "mean_states_per_eV_per_atom_in_ranges_from_the_fermi_level": {"−1.5 to 0 eV": 0.5, "−0.3 to 0 eV": 0.22, "0 to 0.3 eV": 0.28, "0 to 1.5 eV": 0.53}, "shares_at_the_fermi_level_percent": {"Te 5p": 69, "Pt 5d": 12, "Sn 5s": 9, "Sn 5p": 4, "Te 5s": 3, "the rest": 3}, "states_at_the_fermi_level_per_eV_per_atom_of_its_element": {"Pt 5d": 0.17, "Sn 5s": 0.13, "Sn 5p": 0.05, "Te 5s": 0.012, "Te 5p": 0.24}}, "structure": {"cell": {"a": 5.828, "b": 4.107, "c": 7.093, "beta": 91.1}, "sites": [["Pt", "1a", 0, 0, 0], ["Sn", "1f", 0, 0.5, 0.5], ["Te", "2m", 0.2809, 0, 0.3141], ["Te", "2n", 0.2493, 0.5, 0.8601]], "relaxed_in": "r²SCAN+rVV10", "starting_structure": "a calculated one from the Alexandria database"}, "ground_state": {"method": "r²SCAN+rVV10", "program": "our DFT code", "energy_above_hull_meV_per_atom": 21, "magnetic_order": "none"}, "notes_on_the_results": {"notes": ["Part of Sn 5p lies far down, among the s bands, which pull its lower mark down to −12.0 eV, and can pull its centre too, which comes out at −4.89 eV, so neither is given as a value.", "Within 1.5 eV of the Fermi level the density of states, per eV and atom and averaged over about 0.1 eV, is highest (0.76) at −1.05 eV. Within 1.5 eV of the Fermi level it is lowest (0.22) at −0.10 eV."]}, "run_times": {"this_property": ["Our DFT code, r²SCAN+rVV10 single point with density of states (6 atoms, 270 k-points, 1,760-point k-mesh for the density of states): 27 s on 16 vCPUs (AMD EPYC)."]}}